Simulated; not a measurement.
{"formula": "Hf2NbGe6", "space_group": "C222", "property": "relaxed structure and formation energy", "method": {"name": "r²SCAN", "program": "dft", "known_error": "On alloys and other crystals with few anions or none in our tests, it missed measured formation enthalpies by 0.05 eV per atom and volumes by 1.5% on average. Its competing phases and elements may have used any of our builds. Put on one zero, their energies agreed within 0.13 meV per atom in nine of ten, but about one magnetic run in fifty ended in another state."}, "notes": ["A learned potential took the relaxation's first steps, and DFT finished it. No distortion of lower symmetry was looked for, except any that an order of spins or orbitals brings, so the crystal may be unstable against one.", "The values with spin–orbit coupling rest on a further run, with no atom moved. All the others leave it out.", "The hull is built from a list of measured and predicted phases of these elements, in the same method. Most of those were relaxed by a learned potential and then loosely by DFT, which in a few left the potential's cell as it was.", "In our tests the cohesive energies of 22 transition metals missed by 0.4 eV per atom on average, and a compound carries its elements' errors in proportion.", "The states at the Fermi level are averaged over about 0.1 eV.", "A label such as Ge1 counts that element's sites, in the structure's order.", "The formation energy is relative to hcp Hf, bcc Nb and diamond Ge.", "Our list of phases has no other structure of this formula, so none was compared."], "values": {"formation_energy_eV_per_atom": -0.395, "energy_above_hull_meV_per_atom": 50, "cohesive_energy_eV_per_atom": 5.11, "band_gap_eV": 0.0, "states_at_fermi_level_per_eV_per_atom": 0.27, "unenhanced_sommerfeld_coefficient_mJ_per_K2_per_mol_of_atoms": 0.64, "density_g_per_cm3": 9.58, "volume_Å3_per_atom": 17.06, "magnetic_order": "none", "formation_energy_with_spin_orbit_eV_per_atom": -0.396, "band_gap_with_spin_orbit_eV": 0.0, "states_at_fermi_level_with_spin_orbit_per_eV_per_atom": 0.27, "dimensions_of_bonding": 3, "is_polar": false, "nearest_neighbours_Å": {"Ge–Ge": 2.7, "Nb–Ge": 2.72, "Hf–Ge": 2.74}, "neighbours": {"Hf": "10 Ge at 2.74 to 2.96 Å, 2 Hf at 3.41 Å and 2 Nb at 3.43 Å", "Nb": "10 Ge (4 at 2.72, 4 at 2.91 and 2 at 2.93 Å) and 4 Hf at 3.43 Å", "Ge1": "5 Ge (2 at 2.70 and 3 at 2.92 Å), 2 Hf at 2.74 Å and 3 Nb (2 at 2.91 and 1 at 2.93 Å)", "Ge2": "5 Ge at 2.70 to 2.98 Å, 1 Nb at 2.72 Å and 4 Hf at 2.76 to 2.96 Å"}, "lowest_mixture_of_other_formulas": [{"formula": "Hf4NbGe4", "space_group": "Pnma", "share_of_atoms": 0.4, "formation_energy_eV_per_atom": -0.766, "structure_is_from": "the Materials Project"}, {"formula": "Ge", "share_of_atoms": 0.4}, {"formula": "Hf2Nb3Ge4", "space_group": "Pnma", "share_of_atoms": 0.2, "formation_energy_eV_per_atom": -0.694, "structure_is_from": "the Materials Project"}], "energy_above_that_mixture_meV_per_atom": 50}, "structure": {"cell": {"a": 5.046, "b": 8.781, "c": 6.929}, "sites": [["Hf", "4k", 0.25, 0.25, 0.6655], ["Nb", "2a", 0, 0, 0], ["Ge", "4g", 0, 0.3339, 0], ["Ge", "8l", 0.2443, 0.4197, 0.3294]], "relaxed_in": "r²SCAN", "before_relaxation": {"source": "a calculated one from the Alexandria database", "space_group": "C222", "cell": {"a": 5.075, "b": 8.824, "c": 6.988}, "sites": [["Hf", "4k", 0.25, 0.25, 0.6652], ["Nb", "2a", 0, 0, 0], ["Ge", "4g", 0, 0.3334, 0], ["Ge", "8l", 0.2457, 0.4191, 0.3299]]}}, "notes_on_the_results": {"notes": ["The relaxed crystal is itself among the listed phases, one from Alexandria.", "No lower state came from starting with parallel or opposed spins."]}, "run_times": {"relaxation_and_ground_state": ["The learned potential PET-MAD, first guess at the structure, which DFT may not use (9 atoms): 13 s on 4 vCPUs (Intel Xeon).", "r²SCAN single point, 9 runs (9 atoms): from 13 s (256 k-points, light settings) to 36 s (600 k-points) on 4 vCPUs (AMD EPYC), summing to 3.0 min.", "r²SCAN single point, 4 runs (18 atoms, spin-polarised, light settings): from 16 s (120 k-points) to 34 s (128 k-points) on 16 vCPUs (AMD EPYC), summing to 1.7 min.", "r²SCAN relaxation, 2 runs (9 atoms): 13 s (240 k-points, 6 steps) and 21 s (600 k-points, 4 steps) on 16 vCPUs (AMD EPYC).", "r²SCAN single point with band energies (9 atoms, 320 k-points, bands at 262 k-points): 21 s on 16 vCPUs (AMD EPYC).", "r²SCAN single point with density of states (9 atoms, 180 k-points, 1,440-point k-mesh for the density of states): 15 s on 16 vCPUs (AMD EPYC).", "r²SCAN+SOC single point with density of states (9 atoms, 180 k-points, 1,440-point k-mesh for the density of states): 48 s on 16 vCPUs (AMD EPYC).", "Together these used 71 vCPU-minutes."]}}